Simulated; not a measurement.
{"formula": "In2AlSbSe6", "space_group": "C2/c", "property": "electric field gradients and quadrupole couplings", "method": {"name": "r²SCAN+rVV10", "program": "dft", "known_error": "In our tests on 74 crystals, 83 quadrupole couplings of various elements lay typically 10% from the measured ones, and within 25% four times in five, though small ones can be far off."}, "notes": ["The gradients are for atoms at rest. Vzz is the tensor's principal value of largest size. A coupling is the size of eQVzz/h, for the isotope's tabulated quadrupole moment Q (Stone, IAEA, INDC(NDS)-0833, 2021). A site's number counts its element's sites in the structure's order.", "Spin–orbit coupling is left out, which can move the gradients at and beside In and Sb. In our tests it moved some heavy elements' by next to nothing, and Bi's in Bi₂Se₃ by over half.", "The remaining notes are on the crystal's structure and ground state.", "The gap in r²SCAN+rVV10 is typically 20 to 30% too narrow, by our tests."], "caution": "Some of these results are doubtful; see the notes after them.", "structure": {"cell": {"a": 13.635, "b": 13.638, "c": 7.007, "beta": 112.85}, "sites": [["In", "8f", 0.0867, 0.0935, 0.1236], ["Al", "4e", 0, 0.6721, 0.25], ["Sb", "4e", 0, 0.4201, 0.25], ["Se", "8f", 0.1235, 0.4399, 0.6858], ["Se", "8f", 0.1279, 0.0813, 0.5261], ["Se", "8f", 0.1307, 0.2669, 0.0631]], "relaxed_in": "r²SCAN+rVV10", "starting_structure": "a calculated one from the Alexandria database"}, "values": {"sites": {"In": {"Vzz_1e21_V_per_m2": -12.6, "asymmetry": 0.28, "isotope": "115In", "quadrupole_coupling_size_MHz": 236, "highest_NQR_line_MHz": 39.1}, "Al": {"Vzz_1e21_V_per_m2": -2.1, "asymmetry": 0.09, "isotope": "27Al", "quadrupole_coupling_size_MHz": 7.44, "highest_NQR_line_MHz": 2.23}, "Sb": {"Vzz_1e21_V_per_m2": -7.57, "asymmetry": 0.47, "Vzz_axis": "along b", "isotope": "121Sb", "quadrupole_coupling_size_MHz": 99.4, "highest_NQR_line_MHz": 28.7}, "Se1": {"Vzz_1e21_V_per_m2": 14.5, "asymmetry": 0.12}, "Se2": {"Vzz_1e21_V_per_m2": 11.4, "asymmetry": 0.12}, "Se3": {"Vzz_1e21_V_per_m2": 20.3, "asymmetry": 0.94}}}, "ground_state": {"method": "r²SCAN+rVV10", "program": "dft", "energy_above_hull_meV_per_atom": 85, "magnetic_order": "none"}, "notes_on_the_results": {"notes": ["By Löwdin's projections, Sb's p orbital along the axis of Vzz holds 0.84 electrons, and the two across it 0.78 each on average. These counts move charge from anions to cations, so they compare only between sites with like neighbours, and to about 0.03 electron. In our tests an imbalance of under 0.2 electron followed the gradient poorly.", "Where the asymmetry is near 1, Vzz's sign and axis say little."]}, "run_times": {"this_property": ["r²SCAN+rVV10 single point with electric field gradients (20 atoms, 75 k-points): 24 s on 16 vCPUs (AMD EPYC).", "r²SCAN+rVV10 single point (20 atoms, 75 k-points): 27 s on 16 vCPUs (AMD EPYC).", "Together these used 14 vCPU-minutes."]}}